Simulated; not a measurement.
{"material": "Pd(111) on LiYF₄(112) (scheelite structure)", "family": "metal films on oxides and halides", "design": {"metal": "Pd(111)", "substrate": "LiYF4(112)"}, "interface": "Pd(111) on LiYF₄(112) (scheelite structure)", "metal_structure": "fcc", "model": "A clean film on a clean face, at 0 K. It is strained to a common cell with at least six of its atoms to a layer, and never to a smaller one or a multiple of that, even where the two lattices match, so it usually meets the face at many different sites. The work of adhesion is the work to part them, or twice the metal's surface energy if that is less. The contact angle follows from it by the Young–Dupré equation.", "method": "r²SCAN+rVV10 with PAW at 450 eV, in the DFT code. The learned potential PET-MAD searched for the face's reconstruction and the film's placing, and DFT relaxed the lowest that it found, with the ceramic's lower half held and the film's outer layers rigid. There is no dipole correction. Each material's crystal and surface energy, and an insulator's band edges, were calculated once beforehand, and aren't among this design's timed runs.", "check_against_measurements": {"summary": "The work of adhesion was compared with published wetting, mostly read at second hand (Harding 1970, Ogino 1973, Li 1992, Gladkikh 2015, and others). Nearly all is of liquid drops, whose works were divided by 0.78, the median ratio of the liquids' measured tensions to the calculated surface energies. On 46 pairs, changes were 0.73 J/m² off, against 0.84 for predicting none, but changes of substrate alone were no better than predicting none, and Fe, Co and Ni on silica came out about 1 J/m² too low. So the least change is supported only for a change of metal. A single contact angle, fitted to all pairs, does better, at 0.60. Pairs that reacted in the laboratory were left out, though some are allowed here, such as Ti on MgO. The angle was not scored, and the height and the barrier are unchecked. Three pairs that were found later, on Y₂O₃ and BaTiO₃, were missed by 0.4 to 0.6 J/m², and leave those figures nearly as they are. Only 16 of the listed crystals were compared, so the rest are unchecked, as are films of Sb, Bi and compounds.", "properties": {"work of adhesion": {"bar": "missed, with an error in a change of 0.73 J/m² where at most 0.45 was allowed, and 73% of signs right where 80% were needed", "least_change_taken_as_resolved": "0.8 J/m²"}}, "failed": {"a work of adhesion's change between two substrates": "an error in a change of 0.68 J/m², against a bar of 0.45 and 0.60 for predicting no change"}}, "work_of_adhesion_J_per_m2": 0.55, "work_to_part_J_per_m2": 0.55, "work_to_part_before_sides_relax_J_per_m2": 0.61, "work_to_part_by_PET_MAD_J_per_m2": 0.36, "given_back_as_sides_relax_J_per_m2": {"film": 0.01, "ceramic": 0.06}, "contact_angle_degrees": 135, "metal_surface_energy_J_per_m2": 1.89, "ceramic_surface_energy_mean_of_both_faces_J_per_m2": 0.75, "first_layer_above_highest_ceramic_atom_angstrom": 2.17, "first_layer_to_nearest_ceramic_atom": {"Pd–F": {"least_angstrom": 2.31, "mean_angstrom": 2.88, "film_atoms": 14, "film_atoms_near_the_least": 4, "near_means_within_angstrom": 0.35}, "Pd–Li": {"least_angstrom": 3.32, "mean_angstrom": 3.85, "film_atoms": 14, "film_atoms_near_the_least": 6, "near_means_within_angstrom": 0.35}, "Pd–Y": {"least_angstrom": 3.28, "mean_angstrom": 3.9, "film_atoms": 14, "film_atoms_near_the_least": 3, "near_means_within_angstrom": 0.35}}, "in_the_top_angstrom_of_a_cell_of_the_bare_face": "4 F", "area_angstrom2": 93.8, "film_principal_strains": [0.0249, -0.0026], "angle_as_laid_between_film_shortest_in_plane_bond_and_face_shortest_repeat_degrees": 10.6, "k_mesh": [4, 2, 1], "electron_barrier_with_HSE06_edges_eV": 4.74, "ceramic_HSE06_gap_on_its_mesh_eV": 10.41, "barrier_range_over_the_middle_atoms_eV": 0.58, "barrier_definition": "The bulk's HSE06 conduction edge, lined up on the electrostatic potential at the slab's middle atoms, less the slab's r²SCAN+rVV10 Fermi level. The range is the span of those atoms' line-ups. That span is between single sites of a thin, relaxed slab, and isn't the mean's error. In 173 test designs the innermost atoms alone moved the mean by at most about 0.25 eV.", "bulk_HSE06_and_r2SCAN_edges_seconds_on_16_CPUs": 134, "crystals": ["LiYF₄ is indexed in I41/a, with a = 5.135 Å, c = 10.692 Å, as DFT relaxed it. It started from the Crystallography Open Database's entry 2001129, which PET-MAD relaxed first."], "structure_relaxed_by_PET_MAD": {"cell_angstrom": [[-7.261, 0.0, 0.0], [0.0, -12.925, 0.0], [0.0, 0.0, 28.195]], "elements": ["F", "F", "F", "F", "F", "F", "F", "F", "Li", "Li", "Li", "Li", "Y", "Y", "Y", "Y", "F", "F", "F", "F", "F", "F", "F", "F", "F", "F", "F", "F", "F", "F", "F", "F", "Li", "Li", "Li", "Li", "Y", "Y", "Y", "Y", "F", "F", "F", "F", "F", "F", "F", "F", "F", "F", "F", "F", "F", "F", "F", "F", "Li", "Li", "Li", "Li", "Y", "Y", "Y", "Y", "F", "F", "F", "F", "F", "F", "F", "F", "Pd", "Pd", "Pd", "Pd", "Pd", "Pd", "Pd", "Pd", "Pd", "Pd", "Pd", "Pd", "Pd", "Pd", "Pd", "Pd", "Pd", "Pd", "Pd", "Pd", "Pd", "Pd", "Pd", "Pd", "Pd", "Pd", "Pd", "Pd", "Pd", "Pd", "Pd", "Pd", "Pd", "Pd", "Pd", "Pd", "Pd", "Pd", "Pd", "Pd", "Pd", "Pd", "Pd", "Pd", "Pd", "Pd", "Pd", "Pd", "Pd", "Pd", "Pd", "Pd", "Pd", "Pd", "Pd", "Pd"], "positions_angstrom": [[-1.198, -5.653, 5.5], [-1.198, -12.116, 5.5], [-5.635, -5.433, 5.938], [-5.635, -11.895, 5.938], [-3.721, -1.295, 5.834], [-3.721, -7.757, 5.834], [-7.106, -1.952, 6.214], [-7.106, -8.415, 6.214], [-5.363, -0.77, 6.499], [-5.363, -7.232, 6.499], [-3.734, -4.193, 6.659], [-3.734, -10.655, 6.659], [-1.832, -0.933, 6.69], [-1.832, -7.395, 6.69], [-7.234, -4.217, 6.705], [-7.234, -10.68, 6.705], [-2.033, -3.234, 6.669], [-2.033, -9.696, 6.669], [-5.236, -3.502, 7.533], [-5.236, -9.964, 7.533], [-3.098, -5.683, 7.56], [-3.098, -12.146, 7.56], [-0.351, -6.054, 7.892], [-0.351, -12.516, 7.892], [-5.026, -1.01, 8.483], [-5.026, -7.472, 8.483], [-2.23, -1.293, 8.842], [-2.23, -7.755, 8.842], [-0.229, -3.393, 8.804], [-0.229, -9.855, 8.804], [-3.422, -3.844, 9.544], [-3.422, -10.306, 9.544], [-1.815, -2.888, 9.684], [-1.815, -9.35, 9.684], [0.0, -6.119, 9.683], [0.0, -12.582, 9.683], [-5.446, -2.888, 9.684], [-5.446, -9.35, 9.684], [-3.631, -6.119, 9.683], [-3.631, -12.582, 9.683], [-5.655, -5.156, 9.817], [-5.656, -11.62, 9.818], [-1.593, -5.652, 10.606], [-1.602, -12.128, 10.623], [-6.858, -1.263, 10.526], [-6.848, -7.719, 10.535], [-4.063, -1.527, 10.904], [-4.05, -7.987, 10.892], [-1.477, -3.014, 11.522], [-1.451, -9.491, 11.524], [-5.942, -3.317, 11.836], [-5.93, -9.769, 11.834], [-3.857, -5.477, 11.872], [-3.873, -11.957, 11.884], [-7.038, -5.797, 12.725], [-7.039, -12.277, 12.739], [-5.343, -4.814, 12.797], [-5.348, -11.247, 12.797], [-3.674, -1.78, 12.807], [-3.67, -8.215, 12.776], [-1.856, -4.884, 12.724], [-1.881, -11.33, 12.742], [-7.245, -1.614, 12.658], [-7.221, -8.079, 12.676], [-2.017, -0.695, 13.07], [-1.996, -7.159, 13.041], [-5.328, -1.355, 13.622], [-5.298, -7.71, 13.573], [-3.42, -3.565, 13.542], [-3.441, -9.976, 13.477], [-0.561, -3.394, 13.84], [-0.515, -9.88, 13.84], [-6.538, -7.454, 15.984], [-11.2, -6.539, 15.968], [-8.612, -5.624, 15.967], [-7.04, -10.256, 16.023], [-4.436, -9.332, 15.972], [-9.128, -8.379, 16.014], [-7.555, -12.997, 15.961], [-4.947, -12.082, 15.994], [-9.63, -11.192, 15.99], [-8.076, -15.768, 16.05], [-5.466, -14.834, 15.968], [-10.139, -13.914, 15.994], [-6.017, -17.647, 16.013], [-10.685, -16.707, 15.946], [-8.108, -7.127, 18.231], [-5.516, -6.2, 18.245], [-10.199, -5.272, 18.211], [-8.642, -9.891, 18.25], [-6.031, -8.972, 18.229], [-10.711, -8.041, 18.238], [-9.145, -12.663, 18.235], [-6.556, -11.738, 18.232], [-11.228, -10.815, 18.235], [-9.676, -15.438, 18.233], [-7.076, -14.506, 18.236], [-4.479, -13.586, 18.241], [-7.601, -17.294, 18.254], [-5.01, -16.344, 18.215], [-9.701, -6.791, 20.448], [-7.107, -5.868, 20.448], [-4.514, -4.944, 20.448], [-10.219, -9.56, 20.448], [-7.626, -8.637, 20.448], [-5.033, -7.714, 20.448], [-10.738, -12.33, 20.448], [-8.145, -11.407, 20.448], [-5.551, -10.484, 20.448], [-11.257, -15.099, 20.448], [-8.663, -14.176, 20.448], [-6.07, -13.253, 20.448], [-9.182, -16.946, 20.448], [-6.589, -16.023, 20.448], [-6.589, -7.406, 22.695], [-11.257, -6.483, 22.695], [-8.663, -5.56, 22.695], [-7.107, -10.176, 22.695], [-4.514, -9.252, 22.695], [-9.182, -8.329, 22.695], [-7.626, -12.945, 22.695], [-5.033, -12.022, 22.695], [-9.701, -11.099, 22.695], [-8.145, -15.715, 22.695], [-5.551, -14.792, 22.695], [-10.219, -13.868, 22.695], [-6.07, -17.561, 22.695], [-10.738, -16.638, 22.695]]}, "structure_relaxed_by_DFT": {"cell_angstrom": [[-7.261, 0.0, 0.0], [0.0, -12.925, 0.0], [0.0, 0.0, 28.195]], "elements": ["F", "F", "F", "F", "F", "F", "F", "F", "Li", "Li", "Li", "Li", "Y", "Y", "Y", "Y", "F", "F", "F", "F", "F", "F", "F", "F", "F", "F", "F", "F", "F", "F", "F", "F", "Li", "Li", "Li", "Li", "Y", "Y", "Y", "Y", "F", "F", "F", "F", "F", "F", "F", "F", "F", "F", "F", "F", "F", "F", "F", "F", "Li", "Li", "Li", "Li", "Y", "Y", "Y", "Y", "F", "F", "F", "F", "F", "F", "F", "F", "Pd", "Pd", "Pd", "Pd", "Pd", "Pd", "Pd", "Pd", "Pd", "Pd", "Pd", "Pd", "Pd", "Pd", "Pd", "Pd", "Pd", "Pd", "Pd", "Pd", "Pd", "Pd", "Pd", "Pd", "Pd", "Pd", "Pd", "Pd", "Pd", "Pd", "Pd", "Pd", "Pd", "Pd", "Pd", "Pd", "Pd", "Pd", "Pd", "Pd", "Pd", "Pd", "Pd", "Pd", "Pd", "Pd", "Pd", "Pd", "Pd", "Pd", "Pd", "Pd", "Pd", "Pd", "Pd", "Pd"], "positions_angstrom": [[-1.198, -5.653, 5.5], [-1.198, -12.116, 5.5], [-5.635, -5.433, 5.938], [-5.635, -11.895, 5.938], [-3.721, -1.295, 5.834], [-3.721, -7.757, 5.834], [-7.106, -1.952, 6.214], [-7.106, -8.415, 6.214], [-5.363, -0.77, 6.499], [-5.363, -7.232, 6.499], [-3.734, -4.193, 6.659], [-3.734, -10.655, 6.659], [-1.832, -0.933, 6.69], [-1.832, -7.395, 6.69], [-7.234, -4.217, 6.705], [-7.234, -10.68, 6.705], [-2.033, -3.234, 6.669], [-2.033, -9.696, 6.669], [-5.236, -3.502, 7.533], [-5.236, -9.964, 7.533], [-3.098, -5.683, 7.56], [-3.098, -12.146, 7.56], [-0.351, -6.054, 7.892], [-0.351, -12.516, 7.892], [-5.026, -1.01, 8.483], [-5.026, -7.472, 8.483], [-2.23, -1.293, 8.842], [-2.23, -7.755, 8.842], [-0.229, -3.393, 8.804], [-0.229, -9.855, 8.804], [-3.422, -3.844, 9.544], [-3.422, -10.306, 9.544], [-1.815, -2.888, 9.684], [-1.815, -9.35, 9.684], [0.0, -6.119, 9.683], [0.0, -12.582, 9.683], [-5.446, -2.888, 9.684], [-5.446, -9.35, 9.684], [-3.631, -6.119, 9.683], [-3.631, -12.582, 9.683], [-5.655, -5.156, 9.802], [-5.656, -11.619, 9.802], [-1.608, -5.65, 10.58], [-1.612, -12.126, 10.594], [-6.859, -1.266, 10.508], [-6.852, -7.725, 10.513], [-4.06, -1.526, 10.884], [-4.045, -7.985, 10.869], [-1.464, -3.029, 11.493], [-1.426, -9.506, 11.488], [-5.949, -3.327, 11.81], [-5.92, -9.773, 11.814], [-3.873, -5.467, 11.86], [-3.885, -11.951, 11.868], [-7.073, -5.808, 12.64], [-7.056, -12.29, 12.658], [-5.427, -4.875, 12.722], [-5.415, -11.294, 12.744], [-3.677, -1.766, 12.78], [-3.674, -8.199, 12.761], [-1.875, -4.883, 12.717], [-1.886, -11.33, 12.724], [-7.257, -1.626, 12.643], [-7.235, -8.09, 12.654], [-2.025, -0.697, 13.008], [-2.01, -7.166, 12.982], [-5.324, -1.326, 13.534], [-5.303, -7.653, 13.461], [-3.377, -3.5, 13.496], [-3.39, -9.927, 13.423], [-0.531, -3.418, 13.79], [-0.464, -9.921, 13.778], [-6.515, -7.436, 15.953], [-11.18, -6.522, 15.947], [-8.589, -5.612, 15.946], [-7.03, -10.229, 15.987], [-4.422, -9.308, 15.938], [-9.112, -8.348, 15.978], [-7.548, -12.978, 15.945], [-4.945, -12.057, 15.97], [-9.624, -11.162, 15.966], [-8.061, -15.748, 16.006], [-5.457, -14.807, 15.925], [-10.13, -13.888, 15.967], [-5.992, -17.623, 15.987], [-10.664, -16.69, 15.902], [-8.104, -7.118, 18.196], [-5.512, -6.195, 18.205], [-10.193, -5.254, 18.173], [-8.633, -9.881, 18.206], [-6.029, -8.968, 18.188], [-10.708, -8.036, 18.196], [-9.143, -12.656, 18.2], [-6.553, -11.724, 18.196], [-11.221, -10.803, 18.198], [-9.667, -15.431, 18.188], [-7.068, -14.504, 18.191], [-4.478, -13.58, 18.199], [-7.591, -17.28, 18.211], [-4.994, -16.333, 18.172], [-9.704, -6.798, 20.399], [-7.111, -5.874, 20.399], [-4.518, -4.951, 20.399], [-10.223, -9.567, 20.399], [-7.63, -8.644, 20.399], [-5.036, -7.721, 20.399], [-10.742, -12.337, 20.399], [-8.148, -11.414, 20.399], [-5.555, -10.49, 20.399], [-11.26, -15.106, 20.399], [-8.667, -14.183, 20.399], [-6.074, -13.26, 20.399], [-9.186, -16.953, 20.399], [-6.592, -16.03, 20.399], [-6.592, -7.413, 22.646], [-11.26, -6.49, 22.646], [-8.667, -5.567, 22.646], [-7.111, -10.183, 22.646], [-4.518, -9.26, 22.646], [-9.186, -8.336, 22.646], [-7.63, -12.952, 22.646], [-5.036, -12.029, 22.646], [-9.704, -11.106, 22.646], [-8.148, -15.722, 22.646], [-5.555, -14.799, 22.646], [-10.223, -13.875, 22.646], [-6.074, -17.568, 22.646], [-10.742, -16.645, 22.646]]}, "run_times": ["search of a film's placings with PET-MAD (128 atoms): 61 s on 16 vCPUs (AMD EPYC).", "r²SCAN+rVV10 relaxation of a slab, 5 runs (56 to 128 atoms): 34 to 447 s each on 16 vCPUs (AMD EPYC, Intel Xeon).", "r²SCAN+rVV10 levels of a slab (128 atoms): 151 s on 16 vCPUs (Intel Xeon)."]}